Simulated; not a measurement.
{"formula": "Na2NbOF5", "space_group": "Cm", "property": "effective masses", "method": {"name": "r²SCAN without spin–orbit coupling or phonons, as the bare bands' conductivity masses, averaged over each edge's carriers at 300 K", "program": "The DFT code and BoltzTraP2 26.3.1"}, "notes": ["A carrier's mass is the harmonic mean over directions.", "The distance to the next band is the least at one k-point, among the states within 0.1 eV of the edge.", "A density-of-states mass gives the effective density of states at 300 K, and can lie under the conductivity mass where a band isn't parabolic.", "Values are capped at 50 mₑ. A heavier mass is only rough, and the interpolation's noise can make it far too light.", "Coordinates of k are in the reciprocal axes of the conventional cell.", "The remaining notes are on the crystal's structure and ground state.", "In a wide-gap oxide of Ti, V, Nb, Ta, Mo or W, the gap in r²SCAN is typically 0 to 15% below the measured edge of absorption, by our tests."], "caution": "Some of these results are doubtful; see the notes after them.", "values": {"electron_mass_mₑ": "over 50", "electron_masses_by_direction_mₑ": {"along b": 26, "at 17° from a": "over 50", "at 17° from the normal to the ab plane": "over 50"}, "electron_density_of_states_mass_mₑ": 23, "effective_density_of_conduction_states_at_300_K_per_cm3": 2.8e+21, "conduction_bottom_at": "zone-boundary point k = (0, 1, 0)", "distance_to_the_next_conduction_band_eV": 0.94, "hole_mass_mₑ": 11, "hole_masses_by_direction_mₑ": {"along a": 4.2, "along c": 32, "along b": "over 50"}, "hole_density_of_states_mass_mₑ": 15, "effective_density_of_valence_states_at_300_K_per_cm3": 1.5e+21, "valence_top_at": "zone-boundary point k = (0, 1, 0)", "distance_to_the_next_valence_band_eV": 0.08}, "structure": {"cell": {"a": 5.443, "b": 9.375, "c": 4.739, "beta": 90.59}, "sites": [["Na", "4b", 0, 0.1637, 0], ["Nb", "2a", 0.4809, 0, 0.4855], ["O", "2a", 0.2188, 0, 0.2703], ["F", "2a", 0.7934, 0, 0.7472], ["F", "4b", 0.1561, 0.3504, 0.2782], ["F", "4b", 0.3622, 0.1474, 0.7462]], "relaxed_in": "r²SCAN", "starting_structure": "a calculated one from the Alexandria database"}, "ground_state": {"method": "r²SCAN", "program": "dft", "energy_above_hull_meV_per_atom": 15, "magnetic_order": "none"}, "notes_on_the_results": {"notes": ["Electrons, whose edge lies at the zone-boundary point k = (0, 1, 0): 26.2 mₑ along b, 61 at 17° from a and 240 at 17° from the normal to the ab plane, with a harmonic mean of 51. Their density-of-states mass, with all bands and valleys, is 23.0 mₑ. At the edge's own wavevector, the next band lies 1.09 eV higher. Among the states within 0.1 eV of the edge, that vertical distance falls to about 0.94 eV.", "Holes, whose edge lies at the zone-boundary point k = (0, 1, 0): 4.25 mₑ along a, 32.3 along c and 450 along b, with a harmonic mean of 11.2. Their density-of-states mass, with all bands and valleys, is 15.4 mₑ. At the edge's own wavevector, the next band lies 0.20 eV lower. Among the states within 0.1 eV of the edge, that vertical distance falls to about 0.08 eV."], "on_the_method": {"known_error": "We have no test on bands as narrow as its electrons' and holes', whose masses depend strongly on the functional, and whose real carriers often hop as small polarons."}}, "run_times": {"this_property": ["r²SCAN single point with band energies (9 atoms, 80 k-points, bands at 128 k-points): 23 s on 4 vCPUs (Intel Xeon).", "r²SCAN single point with band energies, 3 runs (9 atoms, 80 k-points): from 18 s (bands at 320 k-points) to 19 s (bands at 298 k-points) on 16 vCPUs (Intel Xeon), summing to 55 s.", "BoltzTraP2, band interpolation and Boltzmann transport (9 atoms, 4 bands, 394 irreducible k-points): 6 s on 4 vCPUs (AMD EPYC).", "Together these used 17 vCPU-minutes."]}}